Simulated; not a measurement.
{"property": "hyperfine couplings of a paramagnetic defect, as ESR and ENDOR would see them", "host": "silicon", "formula": "Si", "defect": "S on a site of Si next to S on a site of Si", "symbol": "S_Si–S_Si", "charge": 1, "spin_S": "1/2", "method": "Every coupling is calculated by DFT, and not measured, in the plane-wave PAW program VASP 6.6.1 (a patched build), with the tensors as in Szász, Hornos, Marsman and Gali (Phys. Rev. B 88, 075202). Each is under its method's name: the screened hybrid HSE06; DD-PBE0, an unscreened hybrid with a share of 1/ε∞ = 0.089 of exact exchange (with ε∞ from HSE06 in our DFT code); the meta-GGA r²SCAN; or the GGA PBEsol. With less exact exchange a trapped carrier tends to spread further. The cell has 216 sites, on r²SCAN's lattice from our DFT code, with the Γ point alone, a cutoff of 280 eV and the PAW files S_GW and Si_GW. The starting structure and the spin came from an earlier search over sites, shapes and spins, in r²SCAN and HSE06 in our DFT code. HSE06 relaxed it at that spin, aiming at forces under 0.05 eV/Å. Each method was then made self-consistent at that one structure and spin, from HSE06's orbitals. To show the one k-point's error, which is probably smaller in the hybrids, PBEsol was also run on a 2×2×2 Monkhorst–Pack mesh. It leaves out the frozen core's polarisation at S and Si. The calculation is scalar-relativistic, with no spin–orbit coupling, and so has no g shift and no orbital term. It has no vibrations either. Nuclear spins, moments and abundances are from EasySpin's table, after Stone (IAEA INDC(NDS)-0658 and 0650).", "lab_check": "For nuclei other than transition-metal guests' own, the method passed its check against 73 measured couplings of 45 centres: HSE06's median error in a coupling's size was 7%, with 65 within 30%. DD-PBE0's was 7%, r²SCAN's 10% and PBEsol's 19%. HSE06's median error in 16 measured quadrupole couplings' sizes was 8%, and 58 of 71 centres had the point group of their source's model. Signs weren't checked, and many of the measured values were read from abstracts or from others' tables. Another 8 measured centres have no finished calculation. This centre was among the measured ones, and HSE06's error in size was -7% for the coupling of S that it puts at 107 MHz.", "known_error": "In tests in HSE06 on a few centres, the largest coupling of the atom with the most spin changed by up to 7% in a cell twice as large (5 centres, in SiC, AlN, Si₃N₄ and HfO₂), by up to 3% with a higher cutoff and finer grids (9 centres), and by under 1% when relaxed further (10). In the first two of those tests, weaker couplings changed by up to 11% and 6%. All of those were at the Γ point. For five more centres in smaller cells of InGaZnO₄, In₂O₃ and ZnO, three of them at a mean-value point, the higher cutoff and finer grids changed none by over 4%. In narrower gaps the spin reaches further, and the errors are larger: for Se⁺ in Si, in PBEsol, 512 sites on a mesh changed the nearest Si's coupling by about 20%, and a weaker one by over a factor of two. Each PAW file was tested on a few small radicals or free ions, against all-electron X2C in PySCF in the same functional, with the coupling's operator by our own code. Each isotope below has VASP's error in a for the worst test with s-like spin, and for the worst with pure p or d spin, whose a comes from polarisation alone, where there was such a test. Those errors are percentages of the all-electron HSE06 value, and a positive one lies on the side away from zero. With p or d spin, much of r²SCAN's and PBEsol's difference from HSE06 in a is this error in the core's treatment, so b and the atoms' spins compare the functionals more fairly. The field gradients weren't tested in that way. Quadrupole couplings of B, Zn, Ga, Ge and In may be somewhat off. Searching 61 defects again, with three times the random moves, found a lower state at 7 of their 183 stable charges (4%).", "definitions": "Couplings are for H = S·A·I, with the state's whole spin S, and include the sign of the isotope's magnetic moment. The isotropic part a is the contact term. The axial part b is half of the dipolar principal value of largest size, so an axial tensor has a + 2b along its axis and a − b across it. At g = 2, 28.0 MHz splits a line by 1 mT. Vzz is the electric field gradient's principal value of largest size, and η is |Vxx − Vyy|/|Vzz|. In the methods other than HSE06, b and Vzz are from the principal values whose axes lie nearest to HSE06's. An atom's spin is the net spin, in electrons, of all the space that is nearer to it than to any other atom, so a vacancy's is shared among its neighbours. The parts by angular momentum are those within its PAW sphere, which misses much of a diffuse orbital and can take in some of a neighbour's. Places are in Å from the defect's middle. They and the axes are in the Cartesian frame of the primitive cell below. A small v is a vacancy.", "notes": ["In HSE06 23% of the net spin lies on the half of the cell's atoms that are furthest from the defect and from its main spins, so its couplings probably depend on the cell's size.", "In PBEsol on the mesh a level is partly filled, or a filled one lies above an empty one, so there the state isn't a gapped ground state at this spin.", "In PBEsol the largest coupling of the atom with the most spin differs between the one k-point and the mesh by 29% of the larger, so the other methods' values may be rough too."], "structure_in_HSE06": {"in_words": "One S lies 0.40 Å from a 4-fold site of Si, with 3 Si at 2.29 to 2.30 Å. One S lies 0.40 Å from a 4-fold site of Si, with 3 Si at 2.29 to 2.30 Å. Those two atoms are 3.16 Å apart.", "atoms_as_element_x_y_z_spin": ["S 0.91 0.91 -0.91 0.02", "S -0.91 -0.91 0.91 0.02", "Si -2.11 0.63 2.12 0.05", "Si 2.11 -0.63 -2.12 0.05", "Si -0.63 2.11 -2.12 0.05", "Si 0.63 -2.11 2.12 0.05", "Si -2.12 -2.12 -0.63 0.05", "Si 2.12 2.12 0.63 0.05"]}, "spin_on_all_atoms_by_element": {"HSE06": {"S": 0.04, "Si": 0.96}, "DD-PBE0": {"S": 0.04, "Si": 0.96}, "r²SCAN": {"S": 0.04, "Si": 0.96}, "PBEsol": {"S": 0.04, "Si": 0.96}, "PBEsol on the mesh": {"S": 0.05, "Si": 0.95}}, "isotopes": {"³³S": {"I": "3/2", "γ/2π_MHz/T": 3.272, "Q_barn": -0.0678, "natural_abundance_percent": 0.76, "tests_on_radicals": {"with s-like spin": {"all_electron_a_in_HSE06_MHz": 230, "VASP's_error_percent": {"HSE06": 1, "r²SCAN": -3, "PBEsol": 3}}, "with pure p spin": {"all_electron_a_in_HSE06_MHz": 34.3, "VASP's_error_percent": {"HSE06": -1, "r²SCAN": -18, "PBEsol": 18}}, "VASP's_error_in_b_in_HSE06_percent": 0}}, "²⁹Si": {"I": "1/2", "γ/2π_MHz/T": -8.465, "natural_abundance_percent": 4.6832, "tests_on_radicals": {"with s-like spin": {"all_electron_a_in_HSE06_MHz": -416, "VASP's_error_percent": {"HSE06": 1, "r²SCAN": -5, "PBEsol": 2}}, "with pure p spin": {"all_electron_a_in_HSE06_MHz": -145, "VASP's_error_percent": {"HSE06": 3, "r²SCAN": -15, "PBEsol": 8}}, "VASP's_error_in_b_in_HSE06_percent": -1}}}, "about_the_shells": "No symmetry was imposed on the runs. The approximate point group has those of the crystal's operations that keep the nearby atoms within 0.07 Å (0.2 Å in a flexible network, if its bonds match), and the main spins and their couplings within 15%, in HSE06 or on a mesh if one was run. Spins and tensors are averaged over it, since the supercell and its k-point often have less symmetry than the defect. Where they split like nuclei by more than that, the group found is too low. A shell is the nuclei of one element that lie about as far from the defect's middle and whose principal values match within about 5% of the largest, by symmetry or by chance. Its values are their mean, and its place, neighbours and axis are those of one of them. Only the defect's own atoms, those with the most spin and the most strongly coupled are given, and none that lies nearly as close to the defect's image in the next cell. The values are for one frozen structure, whose spin can be gathered on fewer atoms than ESR finds. A real centre that hops or tunnels between like distortions shows their average, and one on another of the host's sites may differ.", "approximate_point_group": "D3d", "shells": [{"nucleus": "³³S", "count": 2, "role": "the defect's own", "place_Å": "0.91 0.91 -0.91", "from_the_nearest_atom_with_the_most_spin_Å": 2.29, "neighbours": "3 Si at 2.29 to 2.30 Å", "spin_on_each_atom": {"HSE06": 0.021, "DD-PBE0": 0.022, "r²SCAN": 0.019, "PBEsol": 0.022, "PBEsol on the mesh": 0.024}, "spin_in_its_sphere_in_HSE06": {"s": 0.019, "p": -0.006, "d": 0.002}, "isotropic_a_MHz": {"HSE06": 105, "DD-PBE0": 99.8, "r²SCAN": 102, "PBEsol": 86.4, "PBEsol on the mesh": 92.0}, "axial_b_MHz": {"HSE06": 0.93, "DD-PBE0": 0.7, "r²SCAN": 1.06, "PBEsol": 0.4, "PBEsol on the mesh": 0.49}, "principal_values_in_HSE06_MHz": [107, 104, 104], "axis_of_b_in_HSE06": "0.58 0.58 -0.58", "quadrupole_coupling_eQVzz/h_MHz": {"HSE06": 28.7, "DD-PBE0": 28.0, "r²SCAN": 27.9, "PBEsol": 26.5, "PBEsol on the mesh": 27.4}, "η_in_HSE06": 0.0}, {"nucleus": "²⁹Si", "count": 6, "role": "the one with the most spin in HSE06", "place_Å": "-2.12 -2.12 -0.63", "neighbours": "1 S at 2.30 Å and 3 Si at 2.33 to 2.36 Å", "spin_on_each_atom": {"HSE06": 0.05, "DD-PBE0": 0.049, "r²SCAN": 0.052, "PBEsol": 0.043, "PBEsol on the mesh": 0.044}, "spin_in_its_sphere_in_HSE06": {"s": 0.002, "p": 0.015, "d": 0.001}, "isotropic_a_MHz": {"HSE06": -15.4, "DD-PBE0": -14.3, "r²SCAN": -19.6, "PBEsol": -11.9, "PBEsol on the mesh": -20.7}, "axial_b_MHz": {"HSE06": -4.77, "DD-PBE0": -4.8, "r²SCAN": -5.09, "PBEsol": -4.32, "PBEsol on the mesh": -4.11}, "principal_values_in_HSE06_MHz": [-24.9, -10.7, -10.5], "axis_of_b_in_HSE06": "0.60 0.60 0.52"}, {"nucleus": "²⁹Si", "count": 6, "place_Å": "-4.78 0.68 -0.68", "from_the_nearest_atom_with_the_most_spin_Å": 3.86, "neighbours": "4 Si at 2.35 to 2.36 Å", "spin_on_each_atom": {"HSE06": 0.006, "DD-PBE0": 0.006, "r²SCAN": 0.006, "PBEsol": 0.006, "PBEsol on the mesh": 0.007}, "spin_in_its_sphere_in_HSE06": {"s": 0.001}, "isotropic_a_MHz": {"HSE06": -13.8, "DD-PBE0": -13.0, "r²SCAN": -13.3, "PBEsol": -13.0, "PBEsol on the mesh": -11.7}, "axial_b_MHz": {"HSE06": -0.42, "DD-PBE0": -0.38, "r²SCAN": -0.47, "PBEsol": -0.29, "PBEsol on the mesh": -0.36}, "principal_values_in_HSE06_MHz": [-14.6, -13.4, -13.3], "axis_of_b_in_HSE06": "0.70 0.51 -0.51"}, {"nucleus": "²⁹Si", "count": 12, "place_Å": "-2.04 -4.74 -3.38", "from_the_nearest_atom_with_the_most_spin_Å": 3.8, "neighbours": "4 Si at 2.35 to 2.37 Å", "spin_on_each_atom": {"HSE06": 0.008, "DD-PBE0": 0.009, "r²SCAN": 0.009, "PBEsol": 0.009, "PBEsol on the mesh": 0.008}, "spin_in_its_sphere_in_HSE06": {"s": 0.001, "p": 0.001}, "isotropic_a_MHz": {"HSE06": -12.5, "DD-PBE0": -12.1, "r²SCAN": -12.4, "PBEsol": -11.3, "PBEsol on the mesh": -8.11}, "axial_b_MHz": {"HSE06": -0.52, "DD-PBE0": -0.51, "r²SCAN": -0.59, "PBEsol": -0.46, "PBEsol on the mesh": -0.37}, "principal_values_in_HSE06_MHz": [-13.5, -12.3, -11.6], "axis_of_b_in_HSE06": "0.92 0.00 0.39"}, {"nucleus": "²⁹Si", "count": 12, "place_Å": "-0.68 4.75 6.11", "from_the_nearest_atom_with_the_most_spin_Å": 5.91, "neighbours": "4 Si at 2.35 to 2.37 Å", "spin_on_each_atom": {"HSE06": 0.006, "DD-PBE0": 0.006, "r²SCAN": 0.006, "PBEsol": 0.006, "PBEsol on the mesh": 0.007}, "spin_in_its_sphere_in_HSE06": {"s": 0.001, "p": 0.001}, "isotropic_a_MHz": {"HSE06": -10.9, "DD-PBE0": -10.5, "r²SCAN": -10.3, "PBEsol": -10.4, "PBEsol on the mesh": -9.26}, "axial_b_MHz": {"HSE06": -0.37, "DD-PBE0": -0.36, "r²SCAN": -0.4, "PBEsol": -0.3, "PBEsol on the mesh": -0.35}, "principal_values_in_HSE06_MHz": [-11.6, -10.6, -10.4], "axis_of_b_in_HSE06": "0.84 0.50 0.21"}, {"nucleus": "²⁹Si", "count": 6, "caution": "Some of these results are doubtful; see the notes after them.", "place_Å": "0.69 6.13 -0.69", "from_the_nearest_atom_with_the_most_spin_Å": 4.47, "neighbours": "4 Si at 2.35 to 2.36 Å", "spin_on_each_atom": {"HSE06": 0.002, "DD-PBE0": 0.002, "r²SCAN": 0.002, "PBEsol": 0.002, "PBEsol on the mesh": 0.002}, "spin_in_its_sphere_in_HSE06": {"s": 0.001}, "isotropic_a_MHz": {"HSE06": -9.2, "DD-PBE0": -9.08, "r²SCAN": -8.88, "PBEsol": -9.85, "PBEsol on the mesh": -5.92}, "axial_b_MHz": {"HSE06": 0.05, "DD-PBE0": 0.04, "r²SCAN": 0.06, "PBEsol": 0.03, "PBEsol on the mesh": 0.02}, "principal_values_in_HSE06_MHz": [-9.27, -9.23, -9.1], "notes_on_the_results": {"caution": ["Between the one k-point and the mesh, PBEsol differs by over a third in this shell's largest hyperfine coupling, so every method is rough there."]}}, {"nucleus": "²⁹Si", "count": 6, "place_Å": "-3.40 4.75 3.40", "from_the_nearest_atom_with_the_most_spin_Å": 4.51, "neighbours": "4 Si at 2.35 to 2.36 Å", "spin_on_each_atom": {"HSE06": 0.002, "DD-PBE0": 0.002, "r²SCAN": 0.001, "PBEsol": 0.002, "PBEsol on the mesh": 0.002}, "spin_in_its_sphere_in_HSE06": {"s": 0.001}, "isotropic_a_MHz": {"HSE06": -7.87, "DD-PBE0": -7.67, "r²SCAN": -7.92, "PBEsol": -7.99, "PBEsol on the mesh": -5.83}, "axial_b_MHz": {"HSE06": -0.06, "DD-PBE0": -0.06, "r²SCAN": -0.06, "PBEsol": -0.06, "PBEsol on the mesh": -0.04}, "principal_values_in_HSE06_MHz": [-7.98, -7.86, -7.76]}, {"nucleus": "²⁹Si", "count": 12, "place_Å": "-2.00 0.67 -3.38", "from_the_nearest_atom_with_the_most_spin_Å": 2.36, "neighbours": "4 Si at 2.35 to 2.37 Å", "spin_on_each_atom": {"HSE06": 0.01, "DD-PBE0": 0.01, "r²SCAN": 0.009, "PBEsol": 0.01, "PBEsol on the mesh": 0.011}, "spin_in_its_sphere_in_HSE06": {"p": -0.001, "d": 0.001}, "isotropic_a_MHz": {"HSE06": 3.27, "DD-PBE0": 2.93, "r²SCAN": 3.77, "PBEsol": 2.49, "PBEsol on the mesh": 0.81}, "axial_b_MHz": {"HSE06": -0.33, "DD-PBE0": -0.31, "r²SCAN": -0.41, "PBEsol": -0.27, "PBEsol on the mesh": -0.24}, "principal_values_in_HSE06_MHz": [3.83, 3.38, 2.61], "axis_of_b_in_HSE06": "-0.54 0.62 0.57"}], "agreement_between_methods": {"about": "Each is against HSE06. The overlap is 1 − Σ|s − s′|/Σ(|s| + |s′|) over all atoms, and is 1 where their spins are the same. The counts and the mean are over the shells above that have a principal value of 5 MHz or more in HSE06, and the mean is of the changes' sizes, in the principal value whose axis lies nearest to that of HSE06's largest.", "DD-PBE0": {"overlap_of_the_atoms'_spins": 0.99, "shells_with_the_same_sign_of_a": "7 of 7", "same_strongest_shell": true, "mean_change_in_the_largest_principal_value_percent": 4}, "r²SCAN": {"overlap_of_the_atoms'_spins": 0.98, "shells_with_the_same_sign_of_a": "7 of 7", "same_strongest_shell": true, "mean_change_in_the_largest_principal_value_percent": 5}, "PBEsol": {"overlap_of_the_atoms'_spins": 0.95, "shells_with_the_same_sign_of_a": "7 of 7", "same_strongest_shell": true, "mean_change_in_the_largest_principal_value_percent": 10}}, "host_crystal": {"space_group": "Fd-3m", "primitive_cell_Å": ["0.0000 2.7221 -2.7221", "-2.7221 -2.7221 0.0000", "0.0000 2.7221 2.7221"], "supercell_matrix": [[-3, -6, -3], [-3, 0, 3], [-3, 0, -3]], "nearest_image_Å": 16.3}, "run_times": ["a rough start in PBEsol or PBEsol+U, an HSE06 relaxation, and the couplings in HSE06 and then in the three other methods, and in PBEsol on a mesh, in VASP (216 atoms): 3,484 s on 32 vCPUs (AMD EPYC)."]}